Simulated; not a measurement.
{"series": "On α-AlF₃(01-12) at its sixfold site, M(CH₃)₃ hands one CH₃ to one Al atom, and leaves with one of the surface's halogen atoms", "what_changes": "the central atom M", "about": "These values are gathered from the members' own records, and the series may have further members that aren't given here. A pair of members is compared in the methods that have both. The methods disagree on it if two put it in opposite orders, each by more than any stated margin, and it's otherwise too close to tell if one is within that margin. Signs are counted likewise. A percentage is null where the mean size is within the margin. Agreement between methods doesn't show that they're right.", "quantities": [{"quantity": "the largest rise on the whole way from the reactants to the products, any desorption included, in eV", "methods_and_checks": ["A model of a step in thermal atomic layer etching. Materials and reagents are varied systematically, so this pair needn't be a known or workable etch. A star marks what is bound to the surface. Each gas is the one written molecule, though some would condense or form dimers, as those of Al and Ga do strongly. Plane-wave PAW DFT on slabs in the DFT code, with no zero-point terms. A learned potential proposed the structures, r²SCAN+rVV10 converged them, and any other method is a single point on those. This sort missed our check against the temperatures at which chlorosilanes begin to exchange Cl for F on fluoride powders, which tests only an order. Over 14 cases, the path's highest point over the free reagent in r²SCAN+rVV10 put 16 of 22 like pairs (73%) in the measured order, where the mark was 75% and chance gives 50%. No other reagent or sort of surface was tested. Si(CH₃)₄, which doesn't react, lay above SiCl₄ on 5 of the 5 fluorides that have both values, where the mark was 5 of 6. No single step's measured barrier was found. RPBE has no dispersion term, so can put a state that dispersion binds, as it does a large adsorbed molecule, far too high. The methods' agreement is therefore also counted without it. A search with twice the effort and another seed led DFT to a highest saddle or a product over 0.1 eV lower in 8 of 28 repeated cases (by up to 1.19 eV), and to another sort of outcome in 3. On bare oxides alone, it found a lower one in 4 of 7. "], "agreement": {"margin": 0.03, "all methods but RPBE": {"on_each_pair's_order": {"agree": 5, "disagree": 0, "too_close_to_tell": 1}}, "all methods": {"on_each_pair's_order": {"agree": 5, "disagree": 0, "too_close_to_tell": 1}}, "HSE06-D3(BJ) against r²SCAN+rVV10": {"on_each_pair's_order": {"agree": 5, "disagree": 0, "too_close_to_tell": 1}, "mean_difference": -0.187, "mean_absolute_difference_as_percent_of_the_mean_size": 7.1}, "rev-vdW-DF2 against r²SCAN+rVV10": {"on_each_pair's_order": {"agree": 5, "disagree": 0, "too_close_to_tell": 1}, "mean_difference": -0.385, "mean_absolute_difference_as_percent_of_the_mean_size": 14.6}, "ωB97M-V against r²SCAN+rVV10": {"on_each_pair's_order": {"agree": 5, "disagree": 0, "too_close_to_tell": 1}, "mean_difference": -0.0725, "mean_absolute_difference_as_percent_of_the_mean_size": 2.7}, "RPBE against r²SCAN+rVV10": {"on_each_pair's_order": {"agree": 5, "disagree": 0, "too_close_to_tell": 1}, "mean_difference": -1.08, "mean_absolute_difference_as_percent_of_the_mean_size": 41.0}}}, {"quantity": "the adsorption energy, in eV", "methods_and_checks": ["A model of a step in thermal atomic layer etching. Materials and reagents are varied systematically, so this pair needn't be a known or workable etch. A star marks what is bound to the surface. Each gas is the one written molecule, though some would condense or form dimers, as those of Al and Ga do strongly. Plane-wave PAW DFT on slabs in the DFT code, with no zero-point terms. A learned potential proposed the structures, r²SCAN+rVV10 converged them, and any other method is a single point on those. This sort missed our check against the temperatures at which chlorosilanes begin to exchange Cl for F on fluoride powders, which tests only an order. Over 14 cases, the path's highest point over the free reagent in r²SCAN+rVV10 put 16 of 22 like pairs (73%) in the measured order, where the mark was 75% and chance gives 50%. No other reagent or sort of surface was tested. Si(CH₃)₄, which doesn't react, lay above SiCl₄ on 5 of the 5 fluorides that have both values, where the mark was 5 of 6. No single step's measured barrier was found. RPBE has no dispersion term, so can put a state that dispersion binds, as it does a large adsorbed molecule, far too high. The methods' agreement is therefore also counted without it. A search with twice the effort and another seed led DFT to a highest saddle or a product over 0.1 eV lower in 8 of 28 repeated cases (by up to 1.19 eV), and to another sort of outcome in 3. On bare oxides alone, it found a lower one in 4 of 7. "], "agreement": {"margin": 0.03, "all methods but RPBE": {"on_each_pair's_order": {"agree": 6, "disagree": 0}}, "all methods": {"on_each_pair's_order": {"agree": 5, "disagree": 0, "too_close_to_tell": 1}}, "HSE06-D3(BJ) against r²SCAN+rVV10": {"on_each_pair's_order": {"agree": 6, "disagree": 0}, "mean_difference": 0.127, "mean_absolute_difference_as_percent_of_the_mean_size": 8.4}, "rev-vdW-DF2 against r²SCAN+rVV10": {"on_each_pair's_order": {"agree": 6, "disagree": 0}, "mean_difference": 0.27, "mean_absolute_difference_as_percent_of_the_mean_size": 17.9}, "ωB97M-V against r²SCAN+rVV10": {"on_each_pair's_order": {"agree": 6, "disagree": 0}, "mean_difference": 0.0825, "mean_absolute_difference_as_percent_of_the_mean_size": 5.5}, "RPBE against r²SCAN+rVV10": {"on_each_pair's_order": {"agree": 5, "disagree": 0, "too_close_to_tell": 1}, "mean_difference": 1.22, "mean_absolute_difference_as_percent_of_the_mean_size": 81.0}}}, {"quantity": "the reaction energy, in eV", "methods_and_checks": ["A model of a step in thermal atomic layer etching. Materials and reagents are varied systematically, so this pair needn't be a known or workable etch. A star marks what is bound to the surface. Each gas is the one written molecule, though some would condense or form dimers, as those of Al and Ga do strongly. Plane-wave PAW DFT on slabs in the DFT code, with no zero-point terms. A learned potential proposed the structures, r²SCAN+rVV10 converged them, and any other method is a single point on those. This sort missed our check against the temperatures at which chlorosilanes begin to exchange Cl for F on fluoride powders, which tests only an order. Over 14 cases, the path's highest point over the free reagent in r²SCAN+rVV10 put 16 of 22 like pairs (73%) in the measured order, where the mark was 75% and chance gives 50%. No other reagent or sort of surface was tested. Si(CH₃)₄, which doesn't react, lay above SiCl₄ on 5 of the 5 fluorides that have both values, where the mark was 5 of 6. No single step's measured barrier was found. RPBE has no dispersion term, so can put a state that dispersion binds, as it does a large adsorbed molecule, far too high. The methods' agreement is therefore also counted without it. A search with twice the effort and another seed led DFT to a highest saddle or a product over 0.1 eV lower in 8 of 28 repeated cases (by up to 1.19 eV), and to another sort of outcome in 3. On bare oxides alone, it found a lower one in 4 of 7. "], "agreement": {"margin": 0.03, "all methods but RPBE": {"on_each_pair's_order": {"agree": 5, "disagree": 0, "too_close_to_tell": 1}}, "all methods": {"on_each_pair's_order": {"agree": 5, "disagree": 0, "too_close_to_tell": 1}}, "HSE06-D3(BJ) against r²SCAN+rVV10": {"on_each_pair's_order": {"agree": 6, "disagree": 0}, "mean_difference": -0.0325, "mean_absolute_difference_as_percent_of_the_mean_size": 6.3}, "rev-vdW-DF2 against r²SCAN+rVV10": {"on_each_pair's_order": {"agree": 5, "disagree": 0, "too_close_to_tell": 1}, "mean_difference": -0.0975, "mean_absolute_difference_as_percent_of_the_mean_size": 18.8}, "ωB97M-V against r²SCAN+rVV10": {"on_each_pair's_order": {"agree": 6, "disagree": 0}, "mean_difference": -0.0275, "mean_absolute_difference_as_percent_of_the_mean_size": 7.2}, "RPBE against r²SCAN+rVV10": {"on_each_pair's_order": {"agree": 5, "disagree": 0, "too_close_to_tell": 1}, "mean_difference": -0.035, "mean_absolute_difference_as_percent_of_the_mean_size": 7.7}}}]}